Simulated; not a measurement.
{"title": "In(CH₃)₂* → InCH₃* + CH₃(g), at a surface As atom on AlAs(110)", "sort": "desorption of a radical", "process": "epitaxy on AlAs from the vapour, or its doping, pretreatment or contamination", "equation": "In(CH₃)₂* → InCH₃* + CH₃(g)", "surface": "AlAs(110): unreconstructed, and the face of cleavage rather than the usual one of growth. It is clean but for the reacting site. The site is two bonded surface atoms (Al and As), of which the first bears CH₃ and the second In(CH₃)₂. The step takes place at the second of those two atoms. In the equation, * marks a group on the surface.", "series": [{"series": "desorption of a radical, as the reaction changes (crystal: AlAs; face: (110); cover of the other sites: none; other atom's group: CH₃; at a surface As atom)", "what_changes": "the reaction", "here": "In(CH₃)₂* → InCH₃* + CH₃(g)"}, {"series": "desorption of a radical, as the crystal changes (reaction: In(CH₃)₂* → InCH₃* + CH₃(g); face: (110); cover of the other sites: none; group's atom: the anion; other atom's group: CH₃)", "what_changes": "the crystal", "here": "AlAs, at a surface As atom"}], "method": {"slab": "The slab has 5 atomic layers, and was built at the bulk's r²SCAN+rVV10 lattice constants. Its lowest layer is held, as is the underside's ending of H. The top's reconstruction and cover were chosen, and weren't tested against others. For this record DFT relaxed all but the 24 held atoms of the slab's 85 (Al₃₀InAs₃₀C₃H₂₁), in a periodic cell of 12.02 by 11.33 Å at 90° (1.36 nm²) that is 27.5 Å high.", "dft": "Plane-wave PAW DFT in our DFT code, with a cutoff of 510 eV (around which the plane waves fade out), a 2×2 mesh of k-points shifted from Γ by 0.5 and 0.5 of a step, Gaussian smearing of 0.02 eV and a dipole correction. Each gas is one molecule in a box, at the same cutoff. Structures were converged on r²SCAN+rVV10's own forces, to 0.03 eV/Å unless a doubt says otherwise, by our optimiser, in which a learned potential only chooses the next point. Each energy is then a single point with a search for lower electronic states, magnetic ones included. The values in HSE06-D3(BJ), rev-vdW-DF2, RPBE and ωB97M-V are such single points on r²SCAN+rVV10's structures, and not those methods' own minima or saddles. RPBE has no dispersion term, so can put a state that dispersion binds, as it does a large adsorbed molecule, far too high.", "search": "Where a state's sites or forms were searched, that was done with the potential PET-MAD (PET-MAD-S 1.6, learned from r²SCAN without spin), with D3(BJ) added. DFT relaxed the lowest few, and its lowest is given, passing over any that were seen to have split or swapped atoms. A lower form may exist.", "warnings": "The optimiser's points go through the program's interface for dynamics, which can warn of a trajectory's energy whenever the search jumps to an unrelated structure. A real change of electronic state at a given structure shows against its single point, and is then listed as a doubt."}, "known_errors": ["Too few measurements were found to check this sort of step. Against the measured barrier to methyl's desorption from GaAs(001), whose face and coverage needn't be ours, r²SCAN+rVV10 was 0.37 eV too low (19% of its size). On the same structures the error was 0.26 eV (13%) in HSE06-D3(BJ), 0.36 eV (18%) in rev-vdW-DF2, 0.74 eV (38%) in RPBE.", "On our structures, mostly of non-metals, VASP's single points repeated 133 of r²SCAN+rVV10's barriers to 0.008 eV on average (1% of their mean size), and 159 reaction energies to 0.012 eV (1%). A finer k-mesh moved such values by under 0.01 eV on average (under 1%), and by 0.17 eV at most.", "Energies are electronic ones, extrapolated to no smearing, with no zero-point, thermal or entropy terms and no spin–orbit coupling. They hold for this slab and coverage, and the slab's size wasn't varied for this case."], "values": [{"quantity": "desorption energy", "definition": "The energy that it takes to break the In–C bond and carry the radical to the gas, with the surface relaxed before and after. No path between the two was calculated.", "eV": {"r²SCAN+rVV10": 2.13, "HSE06-D3(BJ)": 2.39, "rev-vdW-DF2": 2.2, "RPBE": 1.6}, "agreement": "The slab's 3 methods with dispersion agree on the sign, and span 0.26 eV, or 12% of r²SCAN+rVV10's value. RPBE, without dispersion, has the same sign as r²SCAN+rVV10."}], "states": {"about": "All of these are r²SCAN+rVV10's, unless a key names another method. An atom's number is its place in the cell, and a bonded neighbour is any atom within about 1.3 times the sum of the covalent radii, which at a saddle can be a mere contact. Atoms' moments are Hirshfeld's. A slab's gap and edges are those of the whole thin slab at its k-points, surface states and underside included, so they aren't the material's own. Those points omit Γ, so they can overstate even the slab's gap, and serve only to compare states. Where a molecule has no bound empty level, its LUMO is a state of its box. The dipole is the whole cell's, and is positive where its positive end is on top.", "each": [{"state": "the surface before", "formula": "Al₃₀InAs₃₀C₃H₂₁", "forms_relaxed_by_dft": 2, "bonded_neighbours_Å": {"In77": "C82 2.16, C78 2.16, As4 2.64", "C78": "H80 1.09, H81 1.09, H79 1.09, In77 2.16"}, "bader_charges_e": {"In77": 1.11, "C78": -0.41}, "gap_eV": {"r²SCAN+rVV10": 1.92, "HSE06-D3(BJ)": 2.27}, "band_edges_from_the_vacuum_eV": {"r²SCAN+rVV10": {"highest_filled": -5.33, "lowest_empty": -3.41}, "HSE06-D3(BJ)": {"highest_filled": -5.55, "lowest_empty": -3.28}}, "dipole_e_Å": 0.38, "positions_Å": "As4 2.03 4.13 15.28; In77 1.92 1.95 16.77; C78 3.87 1.33 17.47; H79 4.14 2.01 18.28; H80 3.84 0.31 17.86; H81 4.64 1.44 16.71; C82 -0.02 1.31 17.49"}, {"state": "the surface after", "formula": "Al₃₀InAs₃₀C₂H₁₈", "forms_relaxed_by_dft": 2, "bonded_neighbours_Å": {"In77": "C78 2.18, As4 2.76, As6 2.91, Al1 3.04"}, "bader_charges_e": {"In77": 0.74}, "moments_muB": {"cell": 1.0, "In77": 0.3, "Al1": 0.17, "C78": 0.11}, "gap_eV": {"r²SCAN+rVV10": 0.81, "HSE06-D3(BJ)": 1.09}, "band_edges_from_the_vacuum_eV": {"r²SCAN+rVV10": {"highest_filled": -5.26, "lowest_empty": -4.45}, "HSE06-D3(BJ)": {"highest_filled": -5.44, "lowest_empty": -4.35}}, "dipole_e_Å": 0.26, "positions_Å": "Al1 0.01 -0.24 15.03; As4 1.94 4.02 15.36; As6 -1.94 4.01 15.39; In77 0.12 2.36 16.60; C78 -0.09 2.49 18.77"}, {"state": "CH₃ in the gas", "formula": "CH₃", "bonded_neighbours_Å": {"C1": "H4 1.08, H3 1.08, H2 1.08"}, "bader_charges_e": {"C1": -0.1}, "moments_muB": {"molecule": 1.0, "C1": 0.82}, "homo_lumo_gap_eV": {"r²SCAN+rVV10": 3.84, "HSE06-D3(BJ)": 4.4}}]}, "run_times": ["relaxations with the learned potential PET-MAD and D3(BJ), 2 runs (81 to 85 atoms): 67 to 153 s each on 8 vCPUs (AMD EPYC, Intel Xeon).", "r²SCAN+rVV10 relaxation in our DFT code, with the learned potential PET-MAD choosing the steps, 4 runs (81 to 85 atoms): 130 to 717 s each on 16 vCPUs (AMD EPYC).", "r²SCAN+rVV10 single point in our DFT code, with a search for lower electronic states, 4 runs (81 to 85 atoms): 204 to 373 s each on 16 vCPUs (AMD EPYC, AMD EPYC 9755, Intel Xeon).", "rev-vdW-DF2 single point in our DFT code, with a search for lower electronic states, 2 runs (81 to 85 atoms): 81 to 150 s each on 16 vCPUs (AMD EPYC).", "RPBE single point in our DFT code, with a search for lower electronic states, 2 runs (81 to 85 atoms): 75 to 261 s each on 16 vCPUs (AMD EPYC, Intel Xeon).", "HSE06-D3(BJ) single point in our DFT code, with a search for lower electronic states, 2 runs (81 to 85 atoms): 554 to 564 s each on 16 vCPUs (AMD EPYC).", "ωB97M-V single point in our DFT code, with a search for lower electronic states (85 atoms): 3,355 s on 16 vCPUs (Intel Xeon).", "r²SCAN+rVV10 relaxation of a molecule in our DFT code, with the learned potential PET-MAD choosing the steps (4 atoms): 38 s on 8 vCPUs (AMD EPYC).", "r²SCAN+rVV10 single point of a molecule in our DFT code, with a search for lower electronic states (4 atoms): 19 s on 8 vCPUs (AMD EPYC).", "rev-vdW-DF2 single point of a molecule in our DFT code, with a search for lower electronic states (4 atoms): 12 s on 8 vCPUs (AMD EPYC).", "RPBE single point of a molecule in our DFT code, with a search for lower electronic states (4 atoms): 8 s on 8 vCPUs (AMD EPYC).", "HSE06-D3(BJ) single point of a molecule in our DFT code, with a search for lower electronic states (4 atoms): 12 s on 8 vCPUs (AMD EPYC).", "ωB97M-V single point of a molecule in our DFT code, with a search for lower electronic states (4 atoms): 27 s on 8 vCPUs (AMD EPYC)."]}